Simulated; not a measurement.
{"material": "amorphous SiO₂/largely crystalline HfO₂ with an oxide layer of Sm, at 10.9×10¹⁴ cations/cm²", "family": "thinner and thicker dipole layers between amorphous silica and largely crystalline hafnia", "design": {"dopant": "Sm", "codopant": null, "share": 50, "cations": 12}, "added_cations_1e14_per_cm2": {"Sm": 10.88}, "method": "Learned potentials made this structure. NEP89 quenched the two films, and PET-MAD relaxed them, and then, with every mass set to 25 u, melted the middle of the stack at 5000 K, held it at 3200 K for 4.5 ps, cooled it to 1400 K in 9 ps and then to 100 K, and relaxed it. r²SCAN in our DFT code at 500 eV (PAW, Γ point, dipole correction) then relaxed it for up to 12 steps, towards 0.12 eV/Å. Atoms tagged 0 stayed where the potentials put them, and those tagged 2 moved as one body. The undoped stacks' and crystalline oxides' values were calculated beforehand in our DFT code, with the same PAW files. A threshold shift is the vacuum step of a blank, which is the same stack with a layer of HfO₂, less this stack's. The learned potential is poor for open 4f shells, so it melted Y in place of Sm, and only the DFT relaxation tells the two apart. There Sm is trivalent, with its 4f electrons held in the core, so their levels are left out of the gap. The blank's layer has as many cations as this one. What HSE06 adds to the blank is taken from a blank with eight. No cell was tested for whether bonds still join the silica to the hafnia.", "check_against_measurements": "At this dose the method failed its check. With La, Al and Y, mean shifts from the blank were 0.37 V off, where predicting no shift gives 0.29, though the three came out in the measured order. From the stack with no layer, which wasn't the check's zero, they were 0.20 V off. The measured values were interpolated or scaled from other doses, and the other elements and quantities are unchecked at this one. No measured shift was compared for Sm.", "limits": "There is no silicon channel, gate metal or fixed charge, and the layer was put at the interface by hand. The potentials have no explicit long-range electrostatics. PET-MAD's energies favour large dipoles more than r²SCAN's do, so it probably exaggerates differences between layers. The slab's free faces can set its gap. The melt's height is fixed by an assumed volume for each oxide, which the added thickness mostly repeats.", "note": "This is one small glass. Its step scatters from glass to glass by 0.6 to 1.2 V, depending on the layer, so only the mean of many is a prediction. A state's shares are as our DFT code divides it among the atoms, and another division would give other shares.", "caution": "Some of these results are doubtful; see the notes after them.", "zero_of_the_shifts": "The blank only adds HfO₂ to HfO₂, which should shift nothing, yet its vacuum step lies 0.41 ± 0.05 V from that of the stack with no layer, for an unknown cause. So the zero of these shifts is unsure by about that much, and those from the blank were mostly more negative than the measured ones.", "threshold_shift_of_all_cells_V": {"mean": -0.687, "standard_error": 0.083, "cells": 125, "mean_from_the_stack_with_no_layer": -0.275}, "r2SCAN": {"vacuum_step_hafnia_less_silica_eV": 0.093, "slab_gap_eV": 3.538, "highest_filled_state_shares": {"Si": 0.0, "O": 0.96, "Hf": 0.04, "Sm": 0.0}, "lowest_empty_state_shares": {"Si": 0.05, "O": 0.58, "Hf": 0.05, "Sm": 0.31}, "threshold_shift_V": -1.945, "largest_force_left_eV_per_angstrom": 0.085, "dopants": {"Sm": {"effective_coordination_number": 5.46, "oxygen_bond_angstrom": 2.328, "share_of_its_oxygens_on_Si": 0.43, "share_of_its_oxygens_on_Hf": 0.65}}, "Si_O_Si_bridges": 39, "oxygens_on_one_Si": 18, "O_O_bonds": 0}, "structure_from_the_learned_potentials": {"cell_angstrom": [10.5, 10.5, 31.0], "elements": "Si O O O O O O Si O Si O O Si O Si Si O O O O O O O Si O Si Si Si O Si O O Si O Si O O O Si Si O O O O O O Si Si O O O O O O Si Si O O O O O Si Si O O O O Si O Si O Si Hf O O Hf O O Hf Hf Hf O O Hf O O Hf O O O O O O Hf Hf O O Hf O O O O O O O O Hf O O Hf O O Hf Hf O O Hf O O O O O O Hf O Hf O O O Hf O O O Hf Hf Hf Hf O O O O O Hf Hf O O Sm Sm O O Sm O O O O O O O O Sm Sm Sm O Sm Sm O O O O Sm O Sm Sm Sm", "tags": "111010101010111010011001010101100011111010010110000111001101001101000001211112221112221121212212111211121112221221221211222121111212212121212222111111111111111111111111111111", "positions_angstrom": [[10.302, 5.321, 12.319], [3.877, 9.481, 9.638], [9.784, 5.841, 19.303], [4.388, 4.452, 6.227], [1.946, 0.036, 11.029], [7.135, 4.186, 6.16], [1.058, 2.477, 9.763], [8.097, 5.47, 6.536], [6.92, 2.178, 12.244], [2.338, 1.19, 5.972], [6.277, 1.426, 9.986], [5.652, 2.505, 7.605], [4.715, 8.092, 9.605], [7.225, 6.239, 10.313], [1.219, 2.061, 13.877], [0.326, 8.301, 8.597], [8.046, 8.207, 11.857], [5.387, 7.601, 8.205], [7.51, 8.94, 7.138], [6.019, 6.645, 12.754], [2.969, 7.521, 18.061], [2.685, 3.723, 7.94], [7.8, 0.941, 7.729], [1.283, 3.32, 11.142], [9.202, 10.196, 5.583], [6.336, 2.899, 10.909], [0.176, 9.542, 5.914], [1.274, 2.951, 16.791], [9.549, 5.746, 5.835], [3.478, 0.316, 10.514], [9.861, 6.419, 11.21], [5.148, 8.707, 5.943], [6.307, 1.23, 8.376], [0.181, 9.492, 7.528], [1.587, 8.973, 11.299], [9.154, 5.151, 13.506], [9.44, 8.372, 9.523], [4.023, 6.835, 10.257], [7.358, 5.025, 9.259], [5.132, 10.328, 6.199], [1.334, 3.139, 15.124], [1.743, 5.409, 5.999], [5.978, 4.854, 8.441], [2.146, 1.576, 16.972], [0.517, 6.892, 7.806], [3.475, 1.662, 9.601], [3.17, 7.499, 16.404], [0.481, 6.482, 6.232], [0.49, 7.967, 5.447], [2.345, 2.781, 5.514], [3.814, 0.568, 5.654], [5.694, 9.412, 13.85], [1.429, 8.309, 9.802], [10.286, 3.84, 11.624], [2.765, 4.144, 6.369], [6.256, 7.944, 6.874], [7.57, 3.672, 10.137], [5.947, 8.485, 10.688], [8.501, 5.274, 8.111], [4.394, 0.369, 11.854], [6.557, 0.323, 5.537], [7.849, 10.387, 6.467], [6.734, 7.242, 11.464], [2.58, 8.386, 12.402], [1.267, 0.123, 5.342], [2.21, 4.544, 10.79], [5.297, 0.058, 7.825], [2.272, 2.344, 8.685], [1.971, 1.234, 7.555], [5.749, 4.013, 7.051], [7.004, 6.656, 6.256], [9.475, 7.968, 11.089], [10.034, 2.175, 25.223], [6.859, 4.911, 19.364], [2.013, 3.968, 21.894], [8.349, 5.389, 17.988], [4.617, 0.972, 15.162], [3.636, 3.924, 25.649], [2.194, 7.423, 24.128], [4.784, 5.672, 25.215], [4.214, 1.518, 17.057], [8.105, 9.058, 19.102], [4.593, 8.882, 20.633], [10.032, 5.674, 25.231], [6.034, 5.673, 23.631], [6.076, 0.422, 25.597], [8.414, 2.144, 21.327], [7.264, 7.433, 21.894], [8.884, 7.426, 25.658], [2.22, 0.421, 22.042], [8.888, 0.431, 25.657], [7.548, 0.352, 21.897], [8.885, 3.923, 25.653], [4.783, 9.17, 25.221], [8.744, 8.672, 17.253], [0.784, 9.168, 23.646], [7.885, 1.986, 15.341], [8.534, 1.797, 17.284], [7.694, 3.672, 17.281], [0.827, 3.926, 25.596], [5.074, 2.448, 20.273], [4.335, 5.828, 20.493], [1.814, 5.855, 19.797], [3.312, 9.171, 23.834], [4.492, 3.35, 17.826], [9.493, 0.017, 16.629], [0.958, 6.167, 18.001], [8.563, 2.176, 23.834], [0.828, 0.424, 25.596], [7.449, 7.425, 24.124], [7.936, 0.108, 13.617], [3.636, 7.422, 25.648], [10.035, 9.174, 25.233], [8.043, 9.035, 21.071], [8.562, 9.177, 23.847], [3.308, 5.673, 23.832], [6.25, 3.069, 18.808], [0.79, 2.174, 23.64], [10.019, 3.372, 21.145], [10.143, 0.624, 21.249], [0.782, 5.677, 23.644], [3.314, 2.172, 23.839], [6.077, 3.929, 25.596], [1.108, 2.164, 21.489], [3.636, 0.421, 25.652], [3.283, 7.533, 20.243], [7.432, 3.773, 21.977], [1.906, 9.294, 19.859], [0.179, 8.1, 17.665], [7.45, 0.426, 24.129], [7.665, 6.902, 16.922], [8.561, 5.676, 23.843], [6.076, 7.419, 25.592], [6.569, 0.395, 15.193], [7.447, 3.926, 24.124], [0.838, 9.362, 21.539], [4.783, 2.173, 25.228], [6.313, 1.353, 17.317], [6.037, 2.179, 23.645], [2.001, 7.56, 21.901], [0.826, 7.425, 25.606], [6.037, 9.169, 23.639], [2.198, 3.922, 24.123], [2.199, 0.422, 24.125], [5.113, 3.846, 11.215], [10.148, 1.809, 13.579], [0.326, 5.611, 21.372], [3.496, 9.864, 13.847], [7.998, 1.995, 19.361], [10.289, 2.606, 17.291], [6.261, 5.59, 21.392], [1.934, 6.49, 16.055], [0.016, 8.94, 11.933], [1.642, 0.534, 14.231], [9.354, 8.166, 15.036], [10.012, 5.39, 16.745], [2.739, 9.006, 15.89], [9.804, 8.151, 21.292], [7.01, 9.316, 16.215], [3.743, 5.492, 11.781], [6.553, 10.369, 11.956], [0.063, 6.374, 14.933], [2.278, 2.022, 19.916], [3.942, 0.457, 20.492], [6.482, 7.558, 14.971], [1.139, 5.776, 13.073], [1.908, 2.591, 12.497], [3.829, 0.086, 18.307], [4.577, 7.112, 15.745], [8.451, 3.001, 13.535], [1.825, 4.189, 17.692], [3.176, 4.008, 19.686], [9.904, 10.122, 14.304], [1.755, 9.854, 17.767]]}, "structure_after_r2SCAN": {"cell_angstrom": [10.5, 10.5, 31.0], "elements": "Si O O O O O O Si O Si O O Si O Si Si O O O O O O O Si O Si Si Si O Si O O Si O Si O O O Si Si O O O O O O Si Si O O O O O O Si Si O O O O O Si Si O O O O Si O Si O Si Hf O O Hf O O Hf Hf Hf O O Hf O O Hf O O O O O O Hf Hf O O Hf O O O O O O O O Hf O O Hf O O Hf Hf O O Hf O O O O O O Hf O Hf O O O Hf O O O Hf Hf Hf Hf O O O O O Hf Hf O O Sm Sm O O Sm O O O O O O O O Sm Sm Sm O Sm Sm O O O O Sm O Sm Sm Sm", "tags": "111010101010111010011001010101100011111010010110000111001101001101000001211112221112221121212212111211121112221221221211222121111212212121212222111111111111111111111111111111", "positions_angstrom": [[10.388, 5.302, 12.307], [3.903, 9.474, 9.618], [10.319, 5.467, 19.103], [4.388, 4.452, 6.227], [2.022, -0.001, 11.064], [7.135, 4.186, 6.16], [1.031, 2.436, 9.728], [8.097, 5.47, 6.536], [7.039, 2.254, 12.254], [2.338, 1.19, 5.972], [6.316, 1.477, 9.972], [5.652, 2.505, 7.605], [4.724, 8.076, 9.609], [7.302, 6.271, 10.233], [1.616, 2.042, 13.691], [0.326, 8.301, 8.597], [8.102, 8.133, 11.854], [5.387, 7.601, 8.205], [7.51, 8.94, 7.138], [6.088, 6.558, 12.668], [3.432, 7.225, 17.92], [2.685, 3.723, 7.94], [7.8, 0.941, 7.729], [1.324, 3.36, 11.039], [9.202, 10.196, 5.583], [6.379, 2.936, 10.939], [0.176, 9.542, 5.914], [1.767, 2.753, 16.615], [9.549, 5.746, 5.835], [3.535, 0.306, 10.514], [9.948, 6.386, 11.194], [5.148, 8.707, 5.943], [6.307, 1.23, 8.376], [0.181, 9.492, 7.528], [1.657, 8.928, 11.271], [9.311, 5.202, 13.546], [9.458, 8.357, 9.533], [4.045, 6.819, 10.253], [7.364, 5.019, 9.245], [5.132, 10.328, 6.199], [1.818, 3.046, 14.978], [1.743, 5.409, 5.999], [5.978, 4.854, 8.441], [2.634, 1.378, 16.766], [0.517, 6.892, 7.806], [3.477, 1.654, 9.596], [3.639, 7.264, 16.277], [0.481, 6.482, 6.232], [0.49, 7.967, 5.447], [2.345, 2.781, 5.514], [3.814, 0.568, 5.654], [6.126, 9.297, 13.768], [1.466, 8.327, 9.752], [10.338, 3.81, 11.633], [2.765, 4.144, 6.369], [6.256, 7.944, 6.874], [7.601, 3.695, 10.136], [5.993, 8.456, 10.646], [8.501, 5.274, 8.111], [4.521, 0.326, 11.8], [6.557, 0.323, 5.537], [7.849, 10.387, 6.467], [6.768, 7.209, 11.402], [2.648, 8.254, 12.329], [1.267, 0.123, 5.342], [2.146, 4.607, 10.548], [5.297, 0.058, 7.825], [2.272, 2.344, 8.685], [1.971, 1.234, 7.555], [5.749, 4.013, 7.051], [7.004, 6.656, 6.256], [9.54, 7.928, 11.096], [10.673, 1.827, 25.131], [7.442, 4.634, 19.156], [2.588, 3.539, 21.776], [8.916, 5.065, 17.764], [5.05, 0.818, 15.056], [4.275, 3.576, 25.558], [2.833, 7.074, 24.036], [5.424, 5.324, 25.124], [4.675, 1.306, 16.947], [8.695, 8.761, 19.094], [5.225, 8.452, 20.436], [10.671, 5.326, 25.14], [6.673, 5.325, 23.539], [6.715, 0.074, 25.505], [8.913, 1.832, 21.251], [7.965, 7.154, 21.823], [9.523, 7.077, 25.566], [2.819, 0.064, 21.95], [9.527, 0.083, 25.566], [8.108, 0.034, 21.825], [9.524, 3.575, 25.561], [5.422, 8.822, 25.13], [9.197, 8.407, 17.212], [1.423, 8.82, 23.554], [8.678, 1.415, 15.353], [9.129, 1.458, 17.319], [8.249, 3.337, 17.062], [1.466, 3.578, 25.504], [5.622, 2.184, 20.084], [4.867, 5.494, 20.313], [2.32, 5.58, 19.683], [3.951, 8.823, 23.742], [5.017, 3.143, 17.654], [10.203, -0.283, 16.855], [1.505, 5.823, 17.86], [9.202, 1.828, 23.742], [1.467, 0.076, 25.504], [8.088, 7.076, 24.032], [8.249, 0.174, 13.399], [4.275, 7.074, 25.556], [10.674, 8.826, 25.141], [8.791, 8.755, 21.063], [9.201, 8.828, 23.755], [3.947, 5.325, 23.741], [6.767, 2.83, 18.607], [1.43, 1.825, 23.548], [10.566, 2.945, 21.025], [10.686, 0.123, 21.173], [1.421, 5.329, 23.552], [3.954, 1.823, 23.747], [6.716, 3.581, 25.504], [1.646, 1.754, 21.391], [4.276, 0.072, 25.56], [3.834, 7.188, 20.072], [8.027, 3.474, 21.872], [2.5, 8.944, 19.76], [0.614, 7.676, 17.345], [8.089, 0.078, 24.038], [8.216, 6.635, 16.783], [9.2, 5.328, 23.751], [6.715, 7.071, 25.5], [6.99, 0.201, 15.122], [8.086, 3.578, 24.032], [1.494, 8.962, 21.476], [5.422, 1.825, 25.137], [6.791, 1.153, 17.152], [6.676, 1.831, 23.554], [2.673, 7.22, 21.816], [1.465, 7.077, 25.514], [6.676, 8.821, 23.547], [2.837, 3.574, 24.032], [2.838, 0.074, 24.033], [5.119, 3.823, 11.221], [10.54, 1.836, 13.411], [0.802, 5.29, 21.291], [3.841, 9.642, 13.802], [8.479, 1.708, 19.283], [10.806, 2.384, 17.169], [6.83, 5.345, 21.248], [2.541, 6.13, 15.878], [0.098, 8.891, 11.908], [2.041, 0.519, 14.035], [9.588, 8.137, 14.894], [10.566, 5.046, 16.536], [2.999, 8.718, 15.772], [10.494, 7.707, 21.181], [7.545, 9.18, 16.159], [3.625, 5.474, 11.847], [6.788, 10.387, 11.811], [0.52, 6.442, 14.925], [2.721, 1.573, 19.753], [4.562, 0.072, 20.355], [7.086, 7.364, 14.749], [1.321, 5.667, 12.935], [2.18, 2.707, 12.31], [4.328, -0.2, 18.102], [5.082, 7.082, 15.622], [8.718, 2.911, 13.586], [2.355, 3.918, 17.571], [3.682, 3.654, 19.598], [10.216, 10.216, 14.366], [2.105, 9.671, 17.684]]}, "notes_on_the_results": {"known_limit": "Where our DFT code holds a lanthanide's 4f shell in the core, it uses pslibrary's PAW files with an added f projector. That projector was set by agreement with VASP, so a repeat in VASP isn't wholly independent. "}, "run_times": ["melt and quench of 2 cells with the learned potential PET-MAD, 64 runs (174 atoms): 2,109 to 6,602 s each on 4 vCPUs (AMD EPYC, Intel Xeon).", "r²SCAN relaxation in our DFT code, 126 runs (174 atoms): 210 to 1,578 s each on 16 vCPUs (AMD EPYC, Intel Xeon).", "HSE06 single point in our DFT code, 4 runs (174 atoms): 785 to 1,140 s each on 16 vCPUs (AMD EPYC, Intel Xeon)."]}